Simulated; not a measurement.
{"formula": "Zr3Ni8Cu", "space_group": "R3m", "property": "plasma frequency and Fermi velocity", "method": {"name": "r²SCAN", "program": "The DFT code and BoltzTraP2 26.3.1", "known_error": "In our tests on 28 metals, its plasma frequencies missed the measured ones by 13% in the median and were mostly too high, most of all in the magnets Fe and FeSn, at 1.7 and 2.6 times the measured."}, "notes": ["BoltzTraP2 interpolated the bands from 1030 irreducible k-points. The sums over the Fermi surface are at 300 K, without spin–orbit coupling. The plasma frequency is Drude's, unscreened. All electrons are taken to have one mean free path λ, which isn't calculated. Correlations that make electrons heavier are left out."], "values": {"plasma_frequency_eV": 2.29, "rms_fermi_velocity_1e5_m_per_s": 1.88, "resistivity_times_mean_free_path_1e-16_ohm_m2": 19.3, "lowest_plasma_frequency_eV": 1.65, "highest_plasma_frequency_eV": 2.55, "resistivity_times_mean_free_path_along_best_axis_1e-16_ohm_m2": 15.8, "resistivity_times_mean_free_path_along_worst_axis_1e-16_ohm_m2": 34.5}, "structure": {"cell": {"a": 4.792, "c": 23.673}, "sites": [["Zr", "3a", 0, 0, 0], ["Zr", "3a", 0, 0, 0.1284], ["Zr", "3a", 0, 0, 0.5195], ["Ni", "3a", 0, 0, 0.3198], ["Ni", "3a", 0, 0, 0.82], ["Ni", "9b", 0.1666, 0.8334, 0.4035], ["Ni", "9b", 0.1687, 0.8313, 0.9037], ["Cu", "3a", 0, 0, 0.6386]], "relaxed_in": "r²SCAN", "starting_structure": "a calculated one from the Alexandria database"}, "ground_state": {"method": "r²SCAN", "program": "dft", "energy_above_hull_meV_per_atom": 26, "magnetic_order": "none"}, "notes_on_the_results": {"notes": ["The plasma frequency is 2.55 eV in the ab plane and 1.65 along c, with a root mean square of 2.29. On their own k-mesh, these sums have 0.74 states per eV and atom at the Fermi level.", "The resistivity times λ is 15.8 × 10⁻¹⁶ Ω m² in the ab plane and 34.5 along c, with a harmonic mean of 19.3."]}, "run_times": {"this_property": ["r²SCAN single point with band energies (12 atoms, 256 k-points, bands at 58 k-points): 37 s on 4 vCPUs (AMD EPYC).", "r²SCAN single point with band energies, 7 runs (12 atoms, 256 k-points): from 19 s (bands at 144 k-points) to 43 s (bands at 515 k-points) on 16 vCPUs (AMD EPYC), summing to 4.0 min.", "BoltzTraP2, band interpolation and Boltzmann transport, 4 runs (12 atoms, 9 bands): from 3 s (58 irreducible k-points) to 9 s (1,030 irreducible k-points) on 4 vCPUs (AMD EPYC), summing to 22 s.", "Together these used 68 vCPU-minutes."]}}